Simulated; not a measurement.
{"formula": "Mg2Rh4In2B", "space_group": "I4/mmm", "property": "Bader charges", "method": {"name": "r²SCAN, with Bader's analysis of the density", "program": "our DFT code", "known_error": "In our tests on over 100 crystals, our DFT code's and VASP's mean charges of an element differed by 0.01 e in the median, and by about 0.3 e at most, in perchlorates, where our DFT code's match a calculation with all the electrons."}, "notes": ["A Bader charge is not an oxidation state: in a salt it's usually smaller, and in an alloy it also counts how the atoms share the space.", "Our own script averages the atoms' charges, and gives any maximum of the density on a bond between two like atoms of a non-metal or metalloid to those atoms.", "Electrons between the atoms, as in an electride, count as an atom's unless the density has a maximum there."], "structure": {"cell": {"a": 5.949, "c": 7.678}, "sites": [["Mg", "4e", 0, 0, 0.2971], ["Rh", "8h", 0.2404, 0.2404, 0], ["In", "4d", 0, 0.5, 0.25], ["B", "2a", 0, 0, 0]], "relaxed_in": "r²SCAN", "starting_structure": "a calculated one from the Alexandria database"}, "values": {"mean_charges_e": {"Mg": 1.6, "Rh": -0.96, "In": 0.41, "B": -0.18}, "mean_basin_volumes_Å3": {"Mg": 5.3, "Rh": 20.3, "In": 17.8, "B": 8.5}}, "ground_state": {"method": "r²SCAN", "program": "our DFT code", "energy_above_hull_meV_per_atom": 44, "magnetic_order": "none"}, "run_times": {"this_property": ["Our DFT code, r²SCAN single point with Bader charges (9 atoms, 9×9×9 k-mesh): 23 s on 4 vCPUs (AMD EPYC)."]}}